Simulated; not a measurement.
{"material": "NiAl(110) on LaScO₃(001) (orthorhombic perovskite structure)", "family": "metal films on oxides and halides", "design": {"metal": "NiAl(110)", "substrate": "LaScO3(001)"}, "interface": "NiAl(110) on LaScO₃(001) (orthorhombic perovskite structure)", "metal_structure": "caesium chloride", "model": "A clean film on a clean face, at 0 K. It is strained to a common cell with at least six of its atoms to a layer, and never to a smaller one or a multiple of that, even where the two lattices match, so it usually meets the face at many different sites. The work of adhesion is the work to part them, or twice the metal's surface energy if that is less. The contact angle follows from it by the Young–Dupré equation.", "method": "r²SCAN+rVV10 with PAW at 450 eV, in the DFT code. The learned potential PET-MAD searched for the face's reconstruction and the film's placing, and DFT relaxed the lowest that it found, with the ceramic's lower half held and the film's outer layers rigid. There is no dipole correction. Each material's crystal and surface energy, and an insulator's band edges, were calculated once beforehand, and aren't among this design's timed runs.", "check_against_measurements": {"summary": "The work of adhesion was compared with published wetting, mostly read at second hand (Harding 1970, Ogino 1973, Li 1992, Gladkikh 2015, and others). Nearly all is of liquid drops, whose works were divided by 0.78, the median ratio of the liquids' measured tensions to the calculated surface energies. On 46 pairs, changes were 0.73 J/m² off, against 0.84 for predicting none, but changes of substrate alone were no better than predicting none, and Fe, Co and Ni on silica came out about 1 J/m² too low. So the least change is supported only for a change of metal. A single contact angle, fitted to all pairs, does better, at 0.60. Pairs that reacted in the laboratory were left out, though some are allowed here, such as Ti on MgO. The angle was not scored, and the height and the barrier are unchecked. Three pairs that were found later, on Y₂O₃ and BaTiO₃, were missed by 0.4 to 0.6 J/m², and leave those figures nearly as they are. Only 16 of the listed crystals were compared, so the rest are unchecked, as are films of Sb, Bi and compounds.", "properties": {"work of adhesion": {"bar": "missed, with an error in a change of 0.73 J/m² where at most 0.45 was allowed, and 73% of signs right where 80% were needed", "least_change_taken_as_resolved": "0.8 J/m²"}}, "failed": {"a work of adhesion's change between two substrates": "an error in a change of 0.68 J/m², against a bar of 0.45 and 0.60 for predicting no change"}}, "warnings": ["The film is perfectly ordered, and none of its elements is let gather at a face. Its contact angle is only formal."], "work_of_adhesion_J_per_m2": 1.57, "work_to_part_J_per_m2": 1.57, "work_to_part_before_sides_relax_J_per_m2": 2.01, "work_to_part_by_PET_MAD_J_per_m2": 1.16, "given_back_as_sides_relax_J_per_m2": {"film": 0.2, "ceramic": 0.24}, "contact_angle_degrees": 102, "metal_surface_energy_J_per_m2": 2.0, "ceramic_surface_energy_mean_of_both_faces_J_per_m2": 1.52, "first_layer_above_highest_ceramic_atom_angstrom": 1.98, "first_layer_to_nearest_ceramic_atom": {"Al–O": {"least_angstrom": 1.81, "mean_angstrom": 2.6, "film_atoms": 4, "film_atoms_near_the_least": 2, "near_means_within_angstrom": 0.35}, "Al–La": {"least_angstrom": 3.45, "mean_angstrom": 3.64, "film_atoms": 4, "film_atoms_near_the_least": 2, "near_means_within_angstrom": 0.35}, "Al–Sc": {"least_angstrom": 3.23, "mean_angstrom": 3.25, "film_atoms": 4, "film_atoms_near_the_least": 4, "near_means_within_angstrom": 0.35}, "Ni–O": {"least_angstrom": 2.22, "mean_angstrom": 3.01, "film_atoms": 4, "film_atoms_near_the_least": 1, "near_means_within_angstrom": 0.35}, "Ni–La": {"least_angstrom": 2.97, "mean_angstrom": 3.44, "film_atoms": 4, "film_atoms_near_the_least": 2, "near_means_within_angstrom": 0.35}, "Ni–Sc": {"least_angstrom": 3.39, "mean_angstrom": 4.04, "film_atoms": 4, "film_atoms_near_the_least": 2, "near_means_within_angstrom": 0.35}}, "in_the_top_angstrom_of_a_cell_of_the_bare_face": "3 O, 2 La and 2 Sc", "area_angstrom2": 46.6, "film_principal_strains": [0.0107, -0.0012], "angle_as_laid_between_film_shortest_in_plane_bond_and_face_shortest_repeat_degrees": 54.4, "k_mesh": [5, 3, 1], "electron_barrier_with_HSE06_edges_eV": 2.14, "ceramic_HSE06_gap_on_its_mesh_eV": 5.86, "barrier_range_over_the_middle_atoms_eV": 0.4, "barrier_definition": "The bulk's HSE06 conduction edge, lined up on the electrostatic potential at the slab's middle atoms, less the slab's r²SCAN+rVV10 Fermi level. The range is the span of those atoms' line-ups. That span is between single sites of a thin, relaxed slab, and isn't the mean's error. In 173 test designs the innermost atoms alone moved the mean by at most about 0.25 eV.", "bulk_HSE06_and_r2SCAN_edges_seconds_on_16_CPUs": 309, "crystals": ["LaScO₃ is indexed in Pnma, with a = 5.776 Å, b = 8.071 Å, c = 5.665 Å, as DFT relaxed it. It started from the Crystallography Open Database's entry 1532823, which PET-MAD relaxed first.", "NiAl is indexed in Pm-3m, with a = 2.857 Å, as DFT relaxed it. It started from the Crystallography Open Database's entry 9008802, which PET-MAD relaxed first."], "structure_relaxed_by_PET_MAD": {"cell_angstrom": [[5.776, 0.0, 0.0], [0.0, 8.071, 0.0], [0.0, 0.0, 29.298]], "elements": ["O", "O", "O", "La", "Sc", "Sc", "La", "O", "O", "O", "O", "O", "O", "La", "Sc", "Sc", "La", "O", "O", "O", "O", "O", "O", "La", "Sc", "Sc", "La", "O", "O", "O", "O", "O", "O", "La", "Sc", "Sc", "La", "O", "O", "O", "Al", "Al", "Al", "Al", "Ni", "Ni", "Ni", "Ni", "Al", "Al", "Al", "Al", "Ni", "Ni", "Ni", "Ni", "Al", "Al", "Al", "Al", "Ni", "Ni", "Ni", "Ni", "Al", "Al", "Al", "Al", "Ni", "Ni", "Ni", "Ni"], "positions_angstrom": [[3.713, 4.114, 5.5], [3.713, 8.003, 5.502], [0.271, 2.022, 5.806], [2.697, 6.058, 6.321], [5.529, 0.083, 6.372], [5.529, 3.96, 6.371], [2.684, 2.023, 6.149], [0.149, 6.058, 6.53], [1.631, 3.757, 7.514], [1.63, 0.295, 7.516], [4.666, 3.684, 8.126], [4.666, 0.357, 8.128], [3.124, 6.056, 8.607], [0.253, 2.021, 9.157], [2.876, 8.07, 9.166], [2.877, 4.042, 9.165], [5.584, 6.056, 9.18], [2.703, 2.02, 9.693], [1.18, 4.453, 10.339], [1.18, 7.654, 10.339], [4.068, 4.442, 10.887], [4.068, 7.666, 10.886], [5.581, 2.02, 11.508], [2.649, 6.056, 11.955], [5.775, 8.067, 12.033], [5.775, 4.042, 12.033], [3.149, 2.021, 12.02], [0.208, 6.056, 12.582], [1.801, 3.691, 13.079], [1.804, 0.346, 13.077], [4.629, 3.666, 13.79], [4.634, 0.366, 13.794], [3.117, 6.055, 14.39], [5.937, 2.018, 15.017], [2.817, 0.038, 14.784], [2.817, 4.0, 14.783], [5.536, 6.055, 14.895], [2.647, 2.019, 15.339], [1.024, 4.252, 15.77], [1.024, 7.856, 15.77], [4.105, 4.031, 17.787], [4.105, 8.072, 17.786], [6.928, 4.085, 17.573], [6.93, 8.019, 17.573], [5.424, 6.052, 17.985], [5.496, 2.017, 17.918], [2.748, 6.05, 17.877], [2.69, 2.016, 17.619], [4.054, 6.054, 19.853], [4.032, 2.017, 19.77], [6.982, 6.053, 19.761], [7.011, 2.017, 19.719], [5.542, 4.021, 19.784], [5.541, 8.084, 19.783], [2.606, 4.032, 19.75], [2.606, 8.075, 19.749], [4.074, 4.036, 21.777], [4.074, 8.072, 21.777], [6.962, 4.036, 21.777], [6.962, 8.072, 21.777], [5.518, 6.054, 21.777], [5.518, 2.018, 21.777], [2.63, 6.054, 21.777], [2.63, 2.018, 21.777], [4.074, 6.054, 23.798], [4.074, 2.018, 23.798], [6.962, 6.054, 23.798], [6.962, 2.018, 23.798], [5.518, 4.036, 23.798], [5.518, 8.072, 23.798], [2.63, 4.036, 23.798], [2.63, 8.072, 23.798]]}, "structure_relaxed_by_DFT": {"cell_angstrom": [[5.776, 0.0, 0.0], [0.0, 8.071, 0.0], [0.0, 0.0, 29.298]], "elements": ["O", "O", "O", "La", "Sc", "Sc", "La", "O", "O", "O", "O", "O", "O", "La", "Sc", "Sc", "La", "O", "O", "O", "O", "O", "O", "La", "Sc", "Sc", "La", "O", "O", "O", "O", "O", "O", "La", "Sc", "Sc", "La", "O", "O", "O", "Al", "Al", "Al", "Al", "Ni", "Ni", "Ni", "Ni", "Al", "Al", "Al", "Al", "Ni", "Ni", "Ni", "Ni", "Al", "Al", "Al", "Al", "Ni", "Ni", "Ni", "Ni", "Al", "Al", "Al", "Al", "Ni", "Ni", "Ni", "Ni"], "positions_angstrom": [[3.713, 4.114, 5.5], [3.713, 8.003, 5.502], [0.271, 2.022, 5.806], [2.697, 6.058, 6.321], [5.529, 0.083, 6.372], [5.529, 3.96, 6.371], [2.684, 2.023, 6.149], [0.149, 6.058, 6.53], [1.631, 3.757, 7.514], [1.63, 0.295, 7.516], [4.666, 3.684, 8.126], [4.666, 0.357, 8.128], [3.124, 6.056, 8.607], [0.253, 2.021, 9.157], [2.876, 8.07, 9.166], [2.877, 4.042, 9.165], [5.584, 6.056, 9.18], [2.703, 2.02, 9.693], [1.18, 4.453, 10.339], [1.18, 7.654, 10.339], [4.071, 4.437, 10.871], [4.07, 7.674, 10.872], [5.607, 2.019, 11.513], [2.66, 6.055, 11.96], [5.779, 8.069, 12.028], [5.779, 4.041, 12.028], [3.151, 2.02, 12.044], [0.182, 6.055, 12.549], [1.798, 3.7, 13.087], [1.798, 0.339, 13.087], [4.629, 3.67, 13.77], [4.629, 0.368, 13.77], [3.107, 6.055, 14.363], [5.969, 2.019, 14.973], [2.83, 0.027, 14.79], [2.83, 4.012, 14.791], [5.563, 6.055, 14.863], [2.65, 2.019, 15.302], [1.032, 4.254, 15.765], [1.032, 7.856, 15.764], [4.09, 4.02, 17.766], [4.09, 8.088, 17.766], [6.897, 4.095, 17.567], [6.897, 8.013, 17.567], [5.38, 6.054, 17.967], [5.483, 2.018, 17.906], [2.75, 6.054, 17.857], [2.672, 2.019, 17.524], [4.035, 6.054, 19.834], [4.002, 2.018, 19.726], [6.959, 6.054, 19.703], [7.006, 2.018, 19.66], [5.521, 4.018, 19.76], [5.521, 8.089, 19.76], [2.586, 4.039, 19.711], [2.586, 8.068, 19.711], [4.055, 4.036, 21.731], [4.055, 8.071, 21.731], [6.943, 4.036, 21.731], [6.943, 8.071, 21.731], [5.499, 6.053, 21.731], [5.499, 2.018, 21.731], [2.611, 6.053, 21.731], [2.611, 2.018, 21.731], [4.055, 6.053, 23.752], [4.055, 2.018, 23.752], [6.943, 6.053, 23.752], [6.943, 2.018, 23.752], [5.499, 4.036, 23.752], [5.499, 8.071, 23.752], [2.611, 4.036, 23.752], [2.611, 8.071, 23.752]]}, "run_times": ["search of a film's placings with PET-MAD (72 atoms): 42 s on 16 vCPUs (Intel Xeon).", "r²SCAN+rVV10 relaxation of a slab, 5 runs (32 to 72 atoms): 29 to 265 s each on 16 vCPUs (AMD EPYC, Intel Xeon).", "r²SCAN+rVV10 levels of a slab (72 atoms): 45 s on 16 vCPUs (AMD EPYC)."]}